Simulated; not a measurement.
{"material": "amorphous SiO₂/largely crystalline HfO₂ with an oxide layer of 50% Ga and 50% Sn, at 3.6×10¹⁴ cations/cm²", "family": "thinner and thicker dipole layers between amorphous silica and largely crystalline hafnia", "design": {"dopant": "Sn", "codopant": "Ga", "share": 50, "cations": 4}, "added_cations_1e14_per_cm2": {"Ga": 1.81, "Sn": 1.81}, "method": "Learned potentials made this structure. NEP89 quenched the two films, and PET-MAD relaxed them, and then, with every mass set to 25 u, melted the middle of the stack at 5000 K, held it at 3200 K for 4.5 ps, cooled it to 1400 K in 9 ps and then to 100 K, and relaxed it. r²SCAN at 500 eV (PAW, Γ point, dipole correction) then relaxed it for up to 12 steps, towards 0.12 eV/Å. Atoms tagged 0 stayed where the potentials put them, and those tagged 2 moved as one body. The undoped stacks' and crystalline oxides' values were calculated beforehand in the DFT code, with the same PAW files. A threshold shift is the vacuum step of a blank, which is the same stack with a layer of HfO₂, less this stack's. The blank's layer has as many cations as this one. What HSE06 adds to the blank is taken from a blank with eight. No cell was tested for whether bonds still join the silica to the hafnia.", "check_against_measurements": "At this dose the method failed its check. With La, Al and Y, mean shifts from the blank were 0.165 V off, where predicting no shift gives 0.166, though the three came out in the measured order. From the stack with no layer, which wasn't the check's zero, they were 0.05 V off. The measured values were interpolated or scaled from other doses, and the other elements and quantities are unchecked at this one. No measured shift was compared for Ga. No measured shift was compared for Sn.", "limits": "There is no silicon channel, gate metal or fixed charge, and the layer was put at the interface by hand. The potentials have no explicit long-range electrostatics. PET-MAD's energies favour large dipoles more than r²SCAN's do, so it probably exaggerates differences between layers. The slab's free faces can set its gap. The melt's height is fixed by an assumed volume for each oxide, which the added thickness mostly repeats.", "note": "This is one small glass. Its step scatters from glass to glass by 0.6 to 1.2 V, depending on the layer, so only the mean of many is a prediction. A state's shares are as the DFT code divides it among the atoms, and another division would give other shares.", "zero_of_the_shifts": "The blank only adds HfO₂ to HfO₂, which should shift nothing, yet its vacuum step lies 0.21 ± 0.05 V from that of the stack with no layer, for an unknown cause. So the zero of these shifts is unsure by about that much, and those from the blank were mostly more negative than the measured ones.", "threshold_shift_of_all_cells_V": {"mean": 0.028, "standard_error": 0.079, "cells": 119, "mean_from_the_stack_with_no_layer": 0.277}, "r2SCAN": {"vacuum_step_hafnia_less_silica_eV": -1.42, "slab_gap_eV": 3.11, "highest_filled_state_shares": {"Si": 0.0, "O": 0.95, "Hf": 0.05, "Sn": 0.0, "Ga": 0.0}, "lowest_empty_state_shares": {"Si": 0.02, "O": 0.55, "Hf": 0.07, "Sn": 0.35, "Ga": 0.01}, "threshold_shift_V": -0.273, "largest_force_left_eV_per_angstrom": 0.085, "dopants": {"Ga": {"effective_coordination_number": 3.85, "oxygen_bond_angstrom": 1.856, "share_of_its_oxygens_on_Si": 0.38, "share_of_its_oxygens_on_Hf": 0.75}, "Sn": {"effective_coordination_number": 5.25, "oxygen_bond_angstrom": 2.054, "share_of_its_oxygens_on_Si": 0.4, "share_of_its_oxygens_on_Hf": 0.8}}, "Si_O_Si_bridges": 42, "oxygens_on_one_Si": 12, "O_O_bonds": 0}, "structure_from_the_learned_potentials": {"cell_angstrom": [10.5, 10.5, 28.0], "elements": "Si Si O O O Si O Si Si O O Si O O Si O O O O O O Si O O Si Si Si Si O O O Si O O O O Si O Si O O O O O Si O O O Si O O Si O Si O O Si O O O Si O Si O O O O O Si O Si O Hf O Hf O O O O O O O O O Hf Hf Hf Hf O O O O O O O Hf Hf Hf O O O O O Hf Hf O O O O Hf O Hf O O O Hf O Hf Hf O Hf O O Hf O O O O Hf Hf Hf O Hf O O O O O Hf O Hf O O O O O Sn Sn Ga O Ga O O O O", "tags": "11010011101110000100101101000010011000100000001101111100010111110011101111111111112121212122211211222122222122221212212212121221212111212111122211111111111", "positions_angstrom": [[5.438, 2.97, 16.086], [5.669, 7.493, 9.596], [6.332, 1.3, 5.299], [4.59, 4.562, 11.583], [5.314, 8.679, 8.507], [4.929, 1.329, 6.153], [5.801, 2.782, 9.641], [7.379, 2.936, 10.132], [2.103, 10.037, 13.417], [9.841, 3.925, 7.026], [4.275, 2.063, 11.702], [9.826, 0.379, 13.902], [1.498, 7.436, 11.082], [1.359, 10.039, 5.546], [8.41, 9.022, 7.494], [3.289, 8.158, 5.726], [5.456, 6.79, 6.523], [6.882, 3.396, 11.648], [3.045, 9.826, 7.739], [9.927, 9.384, 7.064], [4.359, 6.667, 10.102], [8.284, 3.799, 7.488], [8.539, 1.081, 13.201], [3.398, 10.175, 12.446], [10.483, 0.13, 6.191], [0.055, 6.69, 11.253], [7.74, 1.018, 6.074], [6.879, 6.454, 7.217], [4.402, 2.863, 6.233], [0.426, 1.409, 7.061], [8.405, 9.694, 11.655], [3.821, 6.833, 6.505], [3.861, 0.31, 5.463], [0.732, 3.369, 11.747], [1.876, 3.213, 14.549], [8.003, 7.577, 6.888], [0.567, 2.962, 7.453], [3.082, 6.84, 7.984], [7.719, 0.633, 11.85], [7.867, 2.301, 7.06], [8.279, 9.181, 9.086], [9.19, 0.723, 5.32], [6.716, 6.516, 8.836], [3.444, 5.372, 5.879], [4.472, 10.071, 8.512], [1.948, 3.514, 6.878], [6.114, 0.363, 12.018], [4.304, 10.458, 10.068], [2.856, 9.693, 6.109], [5.06, 3.18, 14.547], [8.089, 1.514, 10.507], [3.352, 5.741, 9.171], [6.568, 8.084, 10.804], [1.519, 1.763, 15.22], [8.104, 3.951, 9.08], [0.556, 2.949, 9.071], [3.469, 4.04, 6.828], [1.919, 8.424, 13.765], [7.447, 10.14, 6.856], [0.608, 0.007, 12.926], [5.28, 3.222, 11.14], [4.277, 7.015, 13.256], [0.851, 4.063, 10.279], [10.321, 5.328, 10.391], [3.98, 4.497, 8.334], [5.157, 0.792, 7.687], [2.218, 4.936, 9.979], [0.005, 6.387, 12.887], [4.542, 0.472, 11.577], [7.414, 4.981, 6.792], [8.115, 8.566, 10.564], [9.248, 7.495, 10.825], [7.478, 7.209, 18.351], [9.441, 9.526, 14.772], [7.475, 3.936, 18.499], [1.168, 9.04, 16.265], [3.448, 0.178, 18.172], [4.224, 7.761, 16.872], [2.407, 5.273, 12.938], [6.868, 6.607, 16.4], [1.101, 5.642, 15.224], [9.195, 2.922, 19.016], [2.354, 9.643, 22.692], [5.774, 8.028, 19.045], [2.352, 2.958, 21.166], [4.203, 1.943, 18.433], [5.852, 8.207, 21.172], [9.958, 9.171, 17.497], [4.102, 6.804, 20.686], [5.928, 2.816, 19.101], [9.354, 9.639, 22.697], [7.602, 9.326, 20.879], [2.352, 1.582, 22.639], [9.387, 8.039, 19.071], [2.518, 5.691, 18.108], [4.104, 0.293, 22.264], [2.824, 9.083, 17.397], [0.564, 2.261, 18.492], [2.353, 6.833, 22.642], [0.602, 9.326, 20.876], [0.605, 6.805, 20.685], [4.198, 3.601, 17.06], [0.602, 4.076, 20.874], [5.852, 2.959, 21.167], [7.604, 0.292, 22.265], [2.35, 4.391, 22.693], [7.601, 6.806, 20.686], [0.542, 4.246, 17.646], [4.101, 1.555, 20.683], [7.603, 5.542, 22.265], [0.605, 1.554, 20.681], [9.353, 2.958, 21.166], [6.946, 3.742, 16.448], [5.854, 4.387, 22.696], [0.002, 0.423, 18.072], [4.102, 5.542, 22.267], [7.604, 1.554, 20.682], [5.18, 7.172, 15.089], [0.603, 5.542, 22.264], [9.353, 6.829, 22.639], [0.335, 6.023, 18.562], [4.103, 4.077, 20.878], [3.768, 5.53, 15.442], [9.353, 8.208, 21.17], [8.041, 8.879, 17.058], [4.106, 9.329, 20.875], [9.353, 1.578, 22.635], [10.481, 7.125, 16.999], [2.354, 8.209, 21.169], [4.33, 6.544, 18.634], [0.604, 0.293, 22.262], [6.059, 5.505, 18.653], [4.322, 4.798, 13.544], [1.811, 2.163, 16.755], [5.852, 9.636, 22.701], [2.409, 8.082, 18.996], [9.353, 4.389, 22.694], [6.214, 8.763, 14.603], [0.374, 7.423, 14.935], [5.413, 1.524, 16.761], [2.354, 4.436, 16.482], [5.854, 1.577, 22.634], [7.603, 4.077, 20.876], [5.85, 6.828, 22.642], [9.29, 4.117, 14.363], [8.76, 5.542, 18.452], [0.591, 4.46, 13.459], [7.86, 5.246, 15.086], [7.854, 8.574, 15.218], [10.449, 1.431, 14.983], [2.62, 7.07, 12.482], [2.425, 2.799, 19.102], [6.206, 5.634, 14.081], [8.872, 7.032, 14.821], [2.428, 0.5, 14.712]]}, "structure_after_r2SCAN": {"cell_angstrom": [10.5, 10.5, 28.0], "elements": "Si Si O O O Si O Si Si O O Si O O Si O O O O O O Si O O Si Si Si Si O O O Si O O O O Si O Si O O O O O Si O O O Si O O Si O Si O O Si O O O Si O Si O O O O O Si O Si O Hf O Hf O O O O O O O O O Hf Hf Hf Hf O O O O O O O Hf Hf Hf O O O O O Hf Hf O O O O Hf O Hf O O O Hf O Hf Hf O Hf O O Hf O O O O Hf Hf Hf O Hf O O O O O Hf O Hf O O O O O Sn Sn Ga O Ga O O O O", "tags": "11010011101110000100101101000010011000100000001101111100010111110011101111111111112121212122211211222122222122221212212212121221212111212111122211111111111", "positions_angstrom": [[5.379, 3.234, 15.956], [5.665, 7.496, 9.591], [6.332, 1.3, 5.299], [4.572, 4.612, 11.497], [5.314, 8.679, 8.507], [4.929, 1.329, 6.153], [5.771, 2.812, 9.594], [7.341, 2.938, 10.089], [2.059, 10.225, 13.341], [9.841, 3.925, 7.026], [4.238, 2.117, 11.643], [9.814, 0.6, 13.793], [1.438, 7.571, 10.941], [1.359, 10.039, 5.546], [8.41, 9.022, 7.494], [3.289, 8.158, 5.726], [5.456, 6.79, 6.523], [6.858, 3.407, 11.604], [3.045, 9.826, 7.739], [9.927, 9.384, 7.064], [4.348, 6.686, 10.089], [8.284, 3.799, 7.488], [8.514, 1.241, 13.079], [3.376, 10.268, 12.41], [10.483, 0.13, 6.191], [0.028, 6.779, 11.141], [7.74, 1.018, 6.074], [6.879, 6.454, 7.217], [4.402, 2.863, 6.233], [0.426, 1.409, 7.061], [8.372, 9.729, 11.656], [3.821, 6.833, 6.505], [3.861, 0.31, 5.463], [0.674, 3.472, 11.734], [1.882, 3.451, 14.416], [8.003, 7.577, 6.888], [0.567, 2.962, 7.453], [3.082, 6.84, 7.984], [7.69, 0.682, 11.784], [7.867, 2.301, 7.06], [8.279, 9.181, 9.086], [9.19, 0.723, 5.32], [6.716, 6.516, 8.836], [3.444, 5.372, 5.879], [4.472, 10.071, 8.512], [1.948, 3.514, 6.878], [6.094, 0.429, 11.978], [4.286, 10.471, 10.054], [2.856, 9.693, 6.109], [5.005, 3.419, 14.415], [8.045, 1.508, 10.411], [3.356, 5.745, 9.166], [6.53, 8.116, 10.806], [1.5, 2.017, 15.096], [8.104, 3.951, 9.08], [0.556, 2.949, 9.071], [3.469, 4.04, 6.828], [1.839, 8.617, 13.672], [7.447, 10.14, 6.856], [0.584, 0.205, 12.818], [5.258, 3.261, 11.094], [4.218, 7.244, 13.107], [0.828, 4.106, 10.244], [10.322, 5.397, 10.301], [3.98, 4.497, 8.334], [5.157, 0.792, 7.687], [2.204, 4.956, 9.954], [-0.017, 6.546, 12.783], [4.528, 0.534, 11.538], [7.414, 4.981, 6.792], [8.068, 8.599, 10.562], [9.162, 7.493, 10.78], [7.399, 7.556, 18.197], [9.411, 9.781, 14.702], [7.395, 4.278, 18.348], [1.106, 9.316, 16.125], [3.303, 0.509, 18.039], [4.156, 8.071, 16.698], [2.362, 5.482, 12.808], [6.805, 6.875, 16.242], [1.043, 5.876, 15.113], [9.112, 3.272, 18.853], [2.26, 10.027, 22.517], [5.686, 8.386, 18.865], [2.258, 3.343, 20.992], [4.117, 2.247, 18.295], [5.758, 8.592, 20.997], [9.862, 9.514, 17.292], [4.009, 7.189, 20.511], [5.831, 3.192, 18.94], [9.26, 10.023, 22.522], [7.508, 9.711, 20.704], [2.258, 1.967, 22.464], [9.304, 8.414, 18.894], [2.443, 6.028, 17.96], [4.011, 0.678, 22.089], [2.768, 9.404, 17.214], [0.47, 2.584, 18.342], [2.259, 7.218, 22.467], [0.509, 9.71, 20.701], [0.512, 7.19, 20.51], [4.132, 3.876, 16.911], [0.508, 4.461, 20.699], [5.759, 3.344, 20.992], [7.51, 0.676, 22.09], [2.256, 4.776, 22.518], [7.507, 7.191, 20.511], [0.465, 4.566, 17.512], [4.008, 1.94, 20.508], [7.509, 5.927, 22.09], [0.511, 1.939, 20.506], [9.259, 3.343, 20.991], [6.871, 4.031, 16.31], [5.76, 4.772, 22.521], [-0.126, 0.765, 17.879], [4.008, 5.927, 22.092], [7.51, 1.939, 20.507], [5.12, 7.433, 14.942], [0.51, 5.926, 22.089], [9.259, 7.214, 22.464], [0.251, 6.347, 18.417], [4.009, 4.461, 20.703], [3.722, 5.795, 15.319], [9.259, 8.593, 20.996], [7.941, 9.164, 16.877], [4.012, 9.713, 20.7], [9.259, 1.963, 22.46], [10.39, 7.425, 16.848], [2.26, 8.594, 20.994], [4.259, 6.885, 18.477], [0.51, 0.678, 22.088], [5.98, 5.859, 18.502], [4.272, 5.029, 13.416], [1.741, 2.449, 16.626], [5.758, 10.021, 22.526], [2.332, 8.434, 18.817], [9.26, 4.774, 22.519], [6.126, 9.044, 14.467], [0.29, 7.648, 14.819], [5.36, 1.8, 16.656], [2.302, 4.727, 16.383], [5.76, 1.961, 22.459], [7.51, 4.461, 20.702], [5.756, 7.212, 22.466], [9.228, 4.362, 14.266], [8.683, 5.889, 18.32], [0.554, 4.654, 13.377], [7.795, 5.508, 14.933], [7.775, 8.838, 15.045], [10.435, 1.697, 14.821], [2.549, 7.284, 12.365], [2.344, 3.163, 18.929], [6.151, 5.889, 13.922], [8.785, 7.298, 14.618], [2.394, 0.73, 14.609]]}, "run_times": ["melt and quench of 2 cells with the learned potential PET-MAD, 64 runs (155 atoms): 1,915 to 4,981 s each on 4 vCPUs (AMD EPYC, Intel Xeon).", "r²SCAN relaxation, 128 runs (155 atoms): 108 to 999 s each on 16 vCPUs (AMD EPYC, Intel Xeon).", "HSE06 single point, 4 runs (155 atoms): 549 to 798 s each on 16 vCPUs (AMD EPYC, Intel Xeon)."]}